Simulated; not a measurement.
{"formula": "Sr3Mg4Ge4", "space_group": "Immm", "property": "orbital make-up of the electronic states", "method": {"name": "r²SCAN, with Löwdin's projections of the states", "program": "our DFT code", "known_error": "In our tests on 61 crystals, our DFT code and VASP agreed within 0.05 eV on a centre and 1 point on a share nine times in ten, but another choice of orbitals often changes a share by 10 to 60% of itself, and typically moves a centre by 0.1 eV, or by 0.3 for an early metal's d and 0.7 for a metal's p."}, "notes": ["Our DFT code projects the states on free atoms' orbitals, made orthogonal by Löwdin's method, and our own script averages over energy, so counts and shares are approximate.", "A shell's centre is the mean energy of the middle 80% of its filled states, over all its element's atoms, and its marks are the means around their 10% and 90% points. Its count includes its share of the bonds, so a formally empty shell has one too.", "Energies are from the Fermi level, and states are counted down to −17 eV. A shell may have gaps between its marks, so its centre is a mean and needn't be a level. Weight in a distant band can pull a mark far out, and the centre too.", "Densities of states are of both spins, and are converged to about 5%, except beside narrow peaks and in dips. Those at the Fermi level are averaged over about 0.1 eV, so beside a steep edge they take in its tail.", "The rest of the states lies in shells that aren't named, such as most elements' outer s, or in no orbital, as between the atoms. Most metals' empty p shells aren't projected on, so their neighbours' counts and shares take in part of that weight.", "The empty d shell of Sr is projected on for the shares, and not for the counts.", "The d shell of Sr is wide enough to take in part of the neighbours' states, so its weight at the Fermi level can be too high."], "values": {"filled_shells": {"Ge 4s": {"electrons_per_atom": 1.7, "centre_eV": -8.54, "lower_mark_eV": -9.5, "upper_mark_eV": -5.6}, "Ge 4p": {"electrons_per_atom": 4.2, "centre_eV": -2.25, "lower_mark_eV": -4.3, "upper_mark_eV": -0.9}}, "states_at_the_fermi_level_per_eV_per_atom": 0.098, "mean_states_per_eV_per_atom_in_ranges_from_the_fermi_level": {"−1.5 to 0 eV": 0.33, "−0.3 to 0 eV": 0.071, "0 to 0.3 eV": 0.11, "0 to 1.5 eV": 0.36}, "shares_at_the_fermi_level_percent": {"Ge 4p": 40, "Sr 4d": 38, "Ge 4s": 4, "the rest": 18}, "states_at_the_fermi_level_per_eV_per_atom_of_its_element": {"Sr 4d": 0.14, "Ge 4s": 0.012, "Ge 4p": 0.11}}, "structure": {"cell": {"a": 4.672, "b": 7.419, "c": 15.388}, "sites": [["Sr", "2a", 0, 0, 0], ["Sr", "4j", 0.5, 0, 0.3834], ["Mg", "8l", 0, 0.299, 0.3284], ["Ge", "4h", 0, 0.1792, 0.5], ["Ge", "4i", 0, 0, 0.2174]], "relaxed_in": "r²SCAN", "starting_structure": "a calculated one from the Alexandria database"}, "ground_state": {"method": "r²SCAN", "program": "our DFT code", "energy_above_hull_meV_per_atom": 14, "magnetic_order": "none"}, "notes_on_the_results": {"notes": ["Within 1.5 eV of the Fermi level the density of states, per eV and atom and averaged over about 0.1 eV, is highest (0.76) at the lower end of that range. Within 1.5 eV of the Fermi level it is lowest (0.068) at −0.15 eV."]}, "run_times": {"this_property": ["Our DFT code, r²SCAN single point with density of states, 2 runs (11 atoms, 8×8×8 k-mesh, 15×15×15 k-mesh for the density of states): 61 to 64 s each on 16 vCPUs (AMD EPYC).", "Of these, the runs added for the analysis of the shells (methods run: r²SCAN) used 17 vCPU-minutes.", "Of these, the runs added for the analysis of the Fermi level (methods run: r²SCAN) used 16 vCPU-minutes.", "A calculation may also rest on runs that weren't added for it."]}}